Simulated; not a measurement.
{"formula": "Ti6ZnAl5", "space_group": "Cmmm", "property": "magnetic ground state among collinear orders", "method": {"name": "r²SCAN", "program": "dft", "known_error": "On metals with no moment on V to Ni or in an f shell in our tests, it told rightly whether a magnet has a net moment or is an antiferromagnet in 4 of 7, gave moments to 7 of 18 that have no magnetic order, and made weak magnets' moments several times too large. Its competing phases and elements may have used any of our builds. Put on one zero, their energies agreed within 0.13 meV per atom in nine of ten, but about one magnetic run in fifty ended in another state."}, "notes": ["The moments are spins alone, and a site's is that within a sphere whose radius is about 0.4 of its atom's shortest bond.", "A label such as Ti1 counts that element's sites, in the structure's order.", "r²SCAN can give a metal moments that are too large, or that the real one lacks, and can choose the wrong order."], "caution": "Some of these results are doubtful; see the notes after them.", "values": {"magnetic_order": "antiferromagnetic", "kind_of_order_is_decided_in_this_method": false, "net_moment_μB_per_formula_unit": 0.0, "site_moments_μB": {"Ti1": [0.73, -0.73], "Ti2": [0.47, -0.47]}, "list_of_orders": [{"order": "the ground state's order (spins opposed in half of the Ti2–Ti2 pairs at 2.77 Å, half of the Ti1–Ti2 pairs at 2.81 Å, all of the Ti2–Ti2 pairs at 4.04 Å and all of the Ti1–Ti1 pairs at 4.06 Å)", "energy_meV_per_magnetic_atom": -4.9}, {"order": "spins opposed in half of the Ti2–Ti2 pairs at 2.77 Å, half of the Ti1–Ti2 pairs at 2.81 Å, none of the Ti2–Ti2 pairs at 4.04 Å and all of the Ti1–Ti1 pairs at 4.06 Å", "energy_meV_per_magnetic_atom": -4.0}, {"order": "spins opposed in half of the Ti2–Ti2 pairs at 2.77 Å, half of the Ti1–Ti2 pairs at 2.81 Å, all of the Ti2–Ti2 pairs at 4.04 Å and none of the Ti1–Ti1 pairs at 4.06 Å", "energy_meV_per_magnetic_atom": -3.8}, {"order": "spins opposed in all of the Ti2–Ti2 pairs at 2.77 Å, none of the Ti1–Ti2 pairs at 2.81 Å, all of the Ti2–Ti2 pairs at 4.04 Å and all of the Ti1–Ti1 pairs at 4.06 Å", "energy_meV_per_magnetic_atom": -3.2}, {"order": "spins opposed in none of the Ti2–Ti2 pairs at 2.77 Å, all of the Ti1–Ti2 pairs at 2.81 Å, none of the Ti2–Ti2 pairs at 4.04 Å and none of the Ti1–Ti1 pairs at 4.06 Å (0.4 μB on Ti)", "energy_meV_per_magnetic_atom": 0}]}, "structure": {"cell": {"a": 3.939, "b": 11.859, "c": 8.23}, "sites": [["Ti", "4k", 0, 0, 0.2508], ["Ti", "8n", 0, 0.3333, 0.248], ["Zn", "2b", 0.5, 0, 0], ["Al", "2c", 0.5, 0, 0.5], ["Al", "4i", 0, 0.1651, 0], ["Al", "4j", 0, 0.1672, 0.5]], "relaxed_in": "r²SCAN", "starting_structure": "a calculated one from the Alexandria database"}, "ground_state": {"method": "r²SCAN", "program": "dft", "energy_above_hull_meV_per_atom": 3}, "notes_on_the_results": {"notes": ["By their coarse meshes of k-points, the list's energies can be several meV off.", "The magnetic order is undecided, since the lowest states are too close to rank with confidence. One of them has a net moment of 2.8 μB per formula unit, and the values are for another. Spins are opposed in half of the Ti1–Ti2 pairs at 2.79 Å and in half of the Ti2–Ti2 pairs at 2.79 Å. The spins form (112) layers 0.9 Å apart, three up and three down.", "This is the lowest state found from 35 collinear starts. The list's distances and energies, per Ti, are from rougher runs with fewer k-points, on the structure relaxed from parallel spins. With the two compared states relaxed and with the full k-points, this state lies 8.7 meV per Ti below the state that parallel spins led to. Some spins of a parallel start turned over by themselves, so there is no relaxed parallel state to compare with. The list leaves out further states, from −3.2 up.", "In its magnetic order, a distortion strains the crystal by up to 0.4% and shifts atoms by up to 0.01 Å, which is averaged out in the structure that is given."]}}